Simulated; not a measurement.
{"formula": "Fe2AlO4", "space_group": "P4_122", "property": "band gap", "method": {"name": "HSE06, without phonons or spin–orbit coupling", "program": "dft", "known_error": "In our tests on 44 magnetic insulators of 3d metals, HSE06 missed the measured gap, mostly an edge of absorption, by 0.7 eV on average, and was usually too wide."}, "notes": ["The least direct gap is taken within one spin.", "The remaining notes are on the crystal's structure and ground state.", "r²SCAN+U can choose the wrong magnetic order, or give one to a crystal that really has none."], "caution": "Some of these results are doubtful; see the notes after them.", "values": {"band_gap_eV": 1.3, "gap_type": "between opposite spins", "valence_top_at": "M", "conduction_bottom_at": "Γ", "least_direct_gap_eV": 2.8, "least_direct_gap_at": "Γ", "sizes_of_the_largest_moments_within_atomic_spheres_μB": {"Fe": 4.04, "O": 0.15}}, "structure": {"cell": {"a": 5.938, "c": 8.173}, "sites": [["Fe", "4a", 0, 0.2588, 0], ["Fe", "4c", 0.2499, 0.2499, 0.375], ["Al", "4b", 0.5, 0.2579, 0], ["O", "8d", 0.037, 0.2617, 0.7528], ["O", "8d", 0.2631, 0.4764, 0.983]], "relaxed_in": "r²SCAN+U (U = 2.5 eV on Fe)", "starting_structure": "a calculated one from the Open Quantum Materials Database"}, "ground_state": {"method": "r²SCAN+U", "program": "dft", "energy_above_hull_meV_per_atom": 12, "band_gap_eV": 0.76, "magnetic_order": "ferrimagnetic"}, "notes_on_the_results": {"notes": ["The valence top is in the majority spin, and the conduction bottom in the other.", "HSE06's state is the lower of two that were found with the d or f orbitals filled differently, by 84 meV per atom."]}, "run_times": {"this_property": ["HSE06 single point with band energies, 2 runs (28 atoms, 32 k-points, bands at 1 k-point, spin-polarised): 48 to 54 s each on 16 vCPUs (AMD EPYC).", "PBEsol+U single point, 2 runs (28 atoms, 8 k-points, spin-polarised): 12 to 13 s each on 4 vCPUs (Intel Xeon).", "PBEsol+U search for the lowest filling of the orbitals (28 atoms, 8 k-points, spin-polarised, light settings): 3.4 min on 4 vCPUs (Intel Xeon).", "Together these used 42 vCPU-minutes."]}}